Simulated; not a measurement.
{"formula": "Y2ScIn", "space_group": "P2_1/m", "property": "orbital make-up of the electronic states", "method": {"name": "r²SCAN, with Löwdin's projections of the states", "program": "our DFT code", "known_error": "In our tests on 61 crystals, our DFT code and VASP agreed within 0.05 eV on a centre and 1 point on a share nine times in ten, but another choice of orbitals often changes a share by 10 to 60% of itself, and typically moves a centre by 0.1 eV, or by 0.3 for an early metal's d and 0.7 for a metal's p."}, "notes": ["Our DFT code projects the states on free atoms' orbitals, made orthogonal by Löwdin's method, and our own script averages over energy, so counts and shares are approximate.", "A shell's centre is the mean energy of the middle 80% of its filled states, over all its element's atoms, and its marks are the means around their 10% and 90% points. Its count includes its share of the bonds, so a formally empty shell has one too.", "Energies are from the Fermi level, and states are counted down to −17 eV. A shell may have gaps between its marks, so its centre is a mean and needn't be a level. Weight in a distant band can pull a mark far out, and the centre too.", "Densities of states are of both spins, and are converged to about 5%, except beside narrow peaks and in dips. Those at the Fermi level are averaged over about 0.1 eV, so beside a steep edge they take in its tail.", "The rest of the states lies in shells that aren't named, such as most elements' outer s, or in no orbital, as between the atoms. Most metals' empty p shells aren't projected on, so their neighbours' counts and shares take in part of that weight.", "The d shells of Y and Sc are wide enough to take in part of the neighbours' states, so their weight in the filled states and at the Fermi level can be too high.", "These states are calculated without spin–orbit coupling, which would split In 5p."], "caution": "The crystal's structure or ground state is in some doubt; see the notes after the results.", "values": {"filled_shells": {"Y 4d": {"electrons_per_atom": 2.0, "centre_eV": -1.27, "lower_mark_eV": -3.8, "upper_mark_eV": -0.3}, "Sc 3d": {"electrons_per_atom": 1.7, "centre_eV": -0.9, "lower_mark_eV": -2.4, "upper_mark_eV": -0.2}, "In 5s": {"electrons_per_atom": 1.2, "centre_eV": -5.76, "lower_mark_eV": -6.6, "upper_mark_eV": -3.6}, "In 5p": {"electrons_per_atom": 2.6, "centre_eV": -1.79, "lower_mark_eV": -3.3, "upper_mark_eV": -0.5}}, "states_at_the_fermi_level_per_eV_per_atom": 0.65, "mean_states_per_eV_per_atom_in_ranges_from_the_fermi_level": {"−1.5 to 0 eV": 0.98, "−0.3 to 0 eV": 0.72, "0 to 0.3 eV": 0.8, "0 to 1.5 eV": 1.12}, "shares_at_the_fermi_level_percent": {"Y 4d": 51, "Sc 3d": 29, "In 5p": 10, "the rest": 9}, "states_at_the_fermi_level_per_eV_per_atom_of_its_element": {"Y 4d": 0.67, "Sc 3d": 0.76, "In 5s": 0.012, "In 5p": 0.25}}, "structure": {"cell": {"a": 6.607, "b": 5.246, "c": 6.577, "beta": 101}, "sites": [["Y", "2e", 0.0683, 0.25, 0.3342], ["Y", "2e", 0.2952, 0.25, 0.8682], ["Sc", "2e", 0.5852, 0.25, 0.4186], ["In", "2e", 0.7716, 0.25, 0.8687]], "relaxed_in": "r²SCAN", "starting_structure": "a calculated one from the Alexandria database"}, "ground_state": {"method": "r²SCAN", "program": "our DFT code", "energy_above_hull_meV_per_atom": 43, "magnetic_order": "antiferromagnetic"}, "notes_on_the_results": {"notes": ["Within 1.5 eV of the Fermi level the density of states, per eV and atom and averaged over about 0.1 eV, is highest (1.64) at +0.85 eV. Within 1.5 eV of the Fermi level it is lowest (0.65) at −0.05 eV.", "The remaining notes are on the crystal's structure and ground state.", "DFT often gives a metal weak moments that the real one lacks, so this one's may not be real."]}, "run_times": {"this_property": ["Our DFT code, r²SCAN single point with density of states (16 atoms, 140 k-points, 728-point k-mesh for the density of states, spin-polarised): 3.5 min on 16 vCPUs (AMD EPYC)."]}}